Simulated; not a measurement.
{"conductor": "Al3Sc (L12)", "grain_boundary": "asymmetric 21.8° boundary (1 -5 3)/(1 -17 5) (Σ21)", "series": ["Asymmetric high-angle grain boundaries in Al3Sc (L12)", "The asymmetric 21.8° boundary (1 -5 3)/(1 -17 5) (Σ21) in cubic conductors"], "method_of_the_energies": "Plane-wave PAW DFT in our DFT code, at 0 K, without vibrations or spin–orbit coupling. The periodic cell has 516 atoms, and two boundaries about 15 Å apart, which an inversion makes alike. r²SCAN relaxed its atoms (to 0.015 eV/Å, on a coarser mesh, and without the program's test for saddles) and its third vector. The energies are single points on a mesh of 8 k-points in the whole zone, in a single layer along the normal, with a Gaussian smearing of 0.15 eV extrapolated to none, and with the search for lower electronic states on. Those in PBEsol and RPBE are on r²SCAN's structures, scaled evenly to each method's own bulk volume. The plane waves fade out smoothly around 450 eV in r²SCAN, 450 eV in PBEsol and 450 eV in RPBE. The boundary's energy is the excess over the perfect crystal, on the same k-points in the plane, so that much of their error cancels.", "method_of_the_resistance": "Landauer transmission at zero bias between two semi-infinite perfect crystals, from plane-wave PAW DFT in our DFT code, in r²SCAN, PBEsol and LAK (the meta-GGA of Lebeda, Aschebrock and Kümmel), all on one structure. The junction's potential comes from a slab of 784 atoms, with about 15 Å or more of each crystal, k-points that span 38 Å or more, a Gaussian smearing of 0.1 eV and no search for lower electronic states. Each crystal's potential comes from a bulk run of its own. The plane waves fade out smoothly around 330 eV in r²SCAN, 300 eV in PBEsol and 570 eV in LAK. The conductance per area, G, is averaged over the electrons' energies at 300 K, with the atoms at rest, and is summed over 26 inequivalent k-points in r²SCAN, on a fixed mesh of 8×6. With G₁ and G₂ the perfect crystals' ballistic conductances, the specific resistance is 1/G − (1/G₁ + 1/G₂)/2, a formula that takes the arriving electrons' directions to be randomised. 1 fΩ m² is 10⁻¹⁵ Ω m². The junction is one boundary of the periodic cell, cut midway to the next on each side, and not relaxed again. The program's second, refined self-consistent run was left out.", "structure_found_by": "Learned potentials only proposed the structures. 4 independent searches, and one more from their best, made 5,877 trials on the learned NEP89 and PET-MAD-XS, many with annealing, that varied the grains' slide and the boundary's number of atoms, and exchanged unlike atoms, at the crystal's own composition. The learned PET-MAD ranked the best, and another learned potential annealed the lowest again. r²SCAN relaxed 21 candidates, and this is the lowest that ended soundly, as the relaxation's mesh ranked them. No larger repeat was tried, and the search kept the boundary to a layer about 10 Å thick.", "tests": "These tests began from our usual meshes, which have a single layer of k-points along the normal. We tested one randomly drawn high-angle boundary in each of nine conductors, in r²SCAN. Grains about 1.7 times as thick changed the energy by at most 3%. Outside MoSi2, they changed the resistance by 4% in Cu and by under 2% in the rest. In six, 18 Å of each crystal in place of 11, and a finer sum over k-points, each changed the resistance by under 1%. MoSi2's changed by 7% with a longer slab and by 2% with a finer sum. Searches twice as long, from other seeds, changed the energy by at most 1.9% for eight boundaries in elemental metals and eight in compounds, but two of their resistances by 5 and 9%. For one boundary each in CoAl, RhAl, IrAl, NiSi and NiSi2, 22 Å of each crystal in place of 15 changed the resistance by at most 0.4%, though a crystal's potential had strayed by up to 0.5 eV. On 15 ordered grain boundaries in 11 conductors, 25 Å of each crystal in the slab changed the resistance by at most 0.5%. As a second code, SIESTA with TBtrans repeated 21 of our smaller general boundaries and faults in PBEsol, on the same structures and by the same formula. Of those, 9 had guests, and all were drawn at random. Our DFT code's whole resistance differed from SIESTA's by a median 0.9%, and by at most 19%.", "lab_check": "We found no usable measurement of the resistance of a boundary or fault in such a compound. On elemental metals' clean boundaries this method missed its lab check, as in earlier studies, since real polycrystals resisted up to several times as much. These energies haven't been compared with measurements.", "geometry": {"chosen": "At random, from the boundaries with unlike planes on the two sides that fit a small periodic cell, are turned by over 15° and lie over 10° from a symmetric one, leaving out those near Σ3 to Σ11. It stands for a general boundary, but isn't a draw from a real film's.", "lower grain": {"plane": "(1 -5 3)", "along_x": "[-1 -2 -3]"}, "upper grain": {"plane": "(1 -17 5)", "along_x": "[-2 -1 -3]"}, "disorientation_deg": 21.8, "that_smallest_equivalent_rotation's_axis_from_the_boundary's_normal_deg": 47, "sigma": 21, "largest_strain_of_either_grain_in_the_plane_percent": 0.0, "r²SCAN_lattice_constants_A": [4.087, 4.087, 4.087]}, "energy_J_m2": {"r²SCAN": 1.12, "PBEsol": 1.07, "RPBE": 0.93}, "resistance": {"r²SCAN": {"specific_resistance_fOhm_m2": 1.65, "conductance_per_fOhm_m2": 0.2945, "perfect_crystal's_ballistic_conductance_per_fOhm_m2": {"lower grain": 0.569, "upper grain": 0.575}, "percent_of_channels_reflected": {"lower grain": 48.2, "upper grain": 48.8}, "percent_that_must_reflect_for_want_of_a_channel_at_the_same_wavevector_of_this_cell": {"lower grain": 3.0, "upper grain": 4.0}, "change_in_the_resistance_on_every_other_k_point_percent": 0.4}, "PBEsol": {"specific_resistance_fOhm_m2": 1.62, "conductance_per_fOhm_m2": 0.2972, "perfect_crystal's_ballistic_conductance_per_fOhm_m2": {"lower grain": 0.571, "upper grain": 0.578}, "percent_of_channels_reflected": {"lower grain": 48.0, "upper grain": 48.6}, "percent_that_must_reflect_for_want_of_a_channel_at_the_same_wavevector_of_this_cell": {"lower grain": 3.0, "upper grain": 4.0}, "change_in_the_resistance_on_every_other_k_point_percent": 0.7}, "LAK": {"specific_resistance_fOhm_m2": 1.67, "conductance_per_fOhm_m2": 0.2923, "perfect_crystal's_ballistic_conductance_per_fOhm_m2": {"lower grain": 0.568, "upper grain": 0.574}, "percent_of_channels_reflected": {"lower grain": 48.5, "upper grain": 49.0}, "percent_that_must_reflect_for_want_of_a_channel_at_the_same_wavevector_of_this_cell": {"lower grain": 3.0, "upper grain": 4.0}, "change_in_the_resistance_on_every_other_k_point_percent": 0.2}}, "its_range_across_methods_as_percent_of_their_mean": 2.7, "resistivity_that_one_such_boundary_across_a_line_every_10_nm_would_add_uOhm_cm": {"r²SCAN": 16.5, "PBEsol": 16.2, "LAK": 16.7}, "resistance_over_that_of_a_wall_that_scatters_every_electron_at_random": {"r²SCAN": 0.94, "PBEsol": 0.93, "LAK": 0.95}, "copper_by_the_same_methods": {"of": "the same boundary", "specific_resistance_fOhm_m2": {"r²SCAN": 0.137, "PBEsol": 0.137, "LAK": 0.141}, "this_one's_over_that": {"r²SCAN": 12, "PBEsol": 12, "LAK": 12}}, "another_form_of_this_boundary": {"about": "In r²SCAN, the highest form on which one of the searches ended, as the relaxation's mesh ranked them.", "energy_J_m2": 1.12, "specific_resistance_fOhm_m2": 1.61}, "the_boundary": {"about": "In r²SCAN, against the perfect crystal with as many atoms. An atom is disturbed if its dozen or so nearest neighbours lie, as a root mean square, over 0.29 Å from their places on either side, where one of the wrong element counts as missing.", "repeat's_area_A2": 296.4, "excess_volume_A3_per_A2": 0.36, "disturbed_atoms_per_nm2": 28.7, "thickness_of_their_layer_A": 6.7, "change_in_pairs_within_3.49_A_per_nm2": {"Al–Al": -6.4, "Al–Sc": -7.8, "Sc–Sc": 2.0}, "shortest_distances_A": {"Al–Al": {"here": 2.49, "in_the_bulk": 2.89}, "Al–Sc": {"here": 2.7, "in_the_bulk": 2.89}, "Sc–Sc": {"here": 3.11, "in_the_bulk": 4.09}}, "roomiest_hole's_distance_to_its_atoms_A": {"here": 2.39, "in_the_bulk": 2.04}}, "structure": {"repeat_in_the_plane_A": [[15.2907, 0.0, 0.0], [7.6453, 19.3845, 0.0]], "lower_crystal": {"fills_the_heights_below_A": 0.0, "vectors_A": [[-7.6453, -6.4615, 0.0], [7.6454, -6.4615, 0.0], [-1.0922, 3.8769, 0.6908]], "atoms_A": [["Sc", 17.475, 2.585, 1.036], ["Al", 14.745, 1.938, 0.345], ["Al", 15.291, 3.877, 2.418], ["Al", 15.837, 4.523, -0.345]]}, "atoms_between_A": [["Al", 7.085, 14.847, 0.299], ["Al", 10.922, 11.618, 0.322], ["Al", 14.728, 14.855, 0.326], ["Sc", 10.926, 18.091, 0.326], ["Sc", 18.557, 11.619, 0.326], ["Al", 18.56, 18.079, 0.328], ["Al", 7.112, 1.944, 0.352], ["Al", 7.109, 8.395, 0.362], ["Al", 14.758, 1.939, 0.366], ["Al", 14.746, 8.413, 0.373], ["Sc", 10.927, 5.188, 0.395], ["Al", 3.292, 5.188, 0.398], ["Al", 9.822, 15.49, 0.987], ["Al", 5.991, 12.264, 1.001], ["Sc", 17.46, 15.494, 1.017], ["Al", 13.638, 12.272, 1.02], ["Al", 21.303, 18.724, 1.023], ["Al", 9.837, 2.596, 1.038], ["Al", 13.664, 18.734, 1.04], ["Sc", 9.831, 9.045, 1.061], ["Sc", 2.204, 2.595, 1.069], ["Al", 17.475, 9.051, 1.07], ["Al", 13.664, 5.825, 1.074], ["Al", 6.022, 5.83, 1.075], ["Al", 20.201, 16.133, 1.675], ["Sc", 8.724, 12.897, 1.699], ["Al", 12.567, 16.145, 1.705], ["Al", 16.356, 12.923, 1.708], ["Al", 1.098, -0.004, 1.711], ["Al", 4.943, 3.246, 1.731], ["Sc", 8.749, -0.014, 1.731], ["Al", 12.573, 3.23, 1.744], ["Al", 4.895, 9.681, 1.747], ["Al", 12.554, 9.693, 1.747], ["Sc", 16.39, 6.478, 1.786], ["Al", 8.756, 6.476, 1.791], ["Al", 11.466, 13.562, 2.379], ["Al", 11.494, 0.633, 2.388], ["Al", 19.081, 13.553, 2.39], ["Sc", 7.642, 16.781, 2.39], ["Al", 3.844, 0.636, 2.413], ["Al", 15.274, 16.791, 2.428], ["Al", 7.642, 10.324, 2.438], ["Sc", 7.672, 3.886, 2.441], ["Sc", 15.276, 10.352, 2.454], ["Al", 15.322, 3.876, 2.455], ["Al", 11.46, 7.114, 2.484], ["Al", 3.812, 7.125, 2.509], ["Al", 10.394, 17.431, 3.037], ["Al", 6.519, 14.187, 3.052], ["Al", 18.01, 17.42, 3.08], ["Al", 17.994, 10.995, 3.106], ["Sc", 14.175, 14.223, 3.118], ["Sc", 14.225, 1.274, 3.125], ["Al", 10.374, 10.98, 3.13], ["Al", 6.6, 1.279, 3.134], ["Al", 14.187, 7.767, 3.141], ["Sc", 6.555, 7.763, 3.161], ["Al", 10.387, 4.559, 3.173], ["Al", 2.749, 4.558, 3.182], ["Al", 9.261, 14.812, 3.711], ["Al", 9.324, 1.953, 3.757], ["Sc", 5.425, 11.615, 3.773], ["Al", 20.793, 18.063, 3.807], ["Al", 13.077, 11.646, 3.808], ["Al", 16.887, 14.871, 3.811], ["Sc", 13.107, 18.093, 3.814], ["Sc", 13.13, 5.142, 3.82], ["Al", 5.468, 5.19, 3.824], ["Al", 1.668, 1.938, 3.838], ["Al", 16.924, 8.418, 3.9], ["Al", 9.287, 8.417, 3.929], ["Sc", 19.64, 15.508, 4.394], ["Sc", 4.407, 2.578, 4.412], ["Al", 8.221, 18.729, 4.44], ["Al", 12.049, 15.52, 4.476], ["Al", 15.767, 12.336, 4.488], ["Al", 8.158, 12.26, 4.492], ["Al", 12.037, 2.551, 4.494], ["Al", 15.878, 5.86, 4.543], ["Sc", 11.989, 9.029, 4.566], ["Al", 15.836, 18.638, 4.588], ["Al", 4.311, 9.056, 4.607], ["Al", 8.246, 5.861, 4.619], ["Sc", 18.596, 19.345, 5.054], ["Sc", 10.929, 12.987, 5.132], ["Al", 7.007, 16.067, 5.172], ["Al", 7.179, 3.223, 5.183], ["Al", 10.968, 19.346, 5.197], ["Al", 7.049, 9.704, 5.206], ["Al", 18.551, 13.017, 5.209], ["Al", 14.833, 3.201, 5.219], ["Al", 14.683, 9.717, 5.262], ["Al", 10.93, 6.476, 5.379], ["Al", 14.669, 16.223, 5.425], ["Sc", 3.243, 6.517, 5.486], ["Sc", 9.82, 16.684, 5.639], ["Al", 5.932, 13.607, 5.816], ["Al", 17.464, 16.697, 5.844], ["Al", 13.628, 7.045, 5.846], ["Sc", 17.339, 10.494, 5.854], ["Al", 6.041, 7.08, 5.894], ["Sc", 9.861, 3.886, 5.94], ["Al", 13.682, 0.617, 5.947], ["Al", 9.795, 10.478, 5.973], ["Al", 6.026, 0.636, 5.974], ["Al", 13.586, 13.62, 5.975], ["Al", 2.248, 3.86, 5.978], ["Al", 8.745, 1.229, 6.321], ["Al", 8.594, 14.172, 6.441], ["Al", 5.066, 4.396, 6.468], ["Al", 12.669, 4.35, 6.495], ["Al", 4.711, 11.005, 6.524], ["Al", 12.544, 10.997, 6.551], ["Sc", 16.305, 14.154, 6.58], ["Sc", 1.181, 1.203, 6.643], ["Al", 20.219, 17.592, 6.731], ["Al", 12.573, 17.587, 6.739], ["Sc", 8.69, 8.001, 6.861], ["Al", 16.247, 8.068, 6.907], ["Al", 7.732, 17.775, 7.057], ["Al", 3.89, 2.013, 7.084], ["Al", 11.314, 1.744, 7.163], ["Sc", 15.39, 5.278, 7.227], ["Sc", 7.314, 11.652, 7.24], ["Al", 15.004, 11.741, 7.327], ["Al", 11.688, 15.072, 7.394], ["Al", 7.873, 5.329, 7.471], ["Sc", 19.392, 15.018, 7.566], ["Al", 13.639, 8.832, 7.744], ["Al", 10.207, 18.406, 7.807], ["Al", 6.142, 8.974, 7.866], ["Sc", 17.507, 18.635, 7.957], ["Al", 14.579, 2.685, 8.013], ["Sc", 7.134, 2.64, 8.018], ["Al", 18.013, 12.23, 8.021], ["Al", 11.12, 12.466, 8.049], ["Al", 10.869, 9.432, 8.334], ["Al", 9.285, 15.834, 8.374], ["Al", 12.913, 6.124, 8.433], ["Sc", 18.613, 9.311, 8.434], ["Sc", 5.348, 6.213, 8.473], ["Al", 14.697, 19.187, 8.493], ["Al", 16.949, 15.915, 8.576], ["Al", 14.447, 0.052, 8.668], ["Al", 17.815, 6.583, 8.777], ["Al", 10.286, 6.591, 8.831], ["Sc", 14.149, 16.385, 8.865], ["Al", 8.758, 13.2, 8.935], ["Al", 21.691, 16.401, 8.94], ["Al", 12.252, 3.406, 8.964], ["Al", 15.929, 10.092, 9.105], ["Al", 4.78, 3.406, 9.105], ["Al", 13.74, 13.562, 9.135], ["Al", 5.978, 13.589, 9.253], ["Al", 8.267, 10.061, 9.261], ["Sc", 1.993, 3.802, 9.27], ["Al", 9.601, 3.904, 9.292], ["Sc", 4.34, 0.479, 9.315], ["Al", 11.909, 0.533, 9.394], ["Al", 7.658, 7.353, 9.651], ["Al", 19.098, 17.097, 9.678], ["Sc", 15.183, 7.363, 9.689], ["Al", 11.467, 17.037, 9.721], ["Sc", 13.058, 10.804, 9.728], ["Al", 5.439, 10.872, 9.754], ["Al", 1.52, 1.109, 9.871], ["Al", 9.132, 1.18, 9.905], ["Al", 18.412, 14.121, 10.069], ["Al", 14.579, 4.59, 10.089], ["Al", 6.987, 4.595, 10.165], ["Sc", 10.97, 14.289, 10.221], ["Al", 12.469, 8.03, 10.335], ["Sc", 8.64, 17.755, 10.342], ["Al", 16.273, 17.749, 10.391], ["Al", 4.891, 8.085, 10.399], ["Al", 10.329, 11.458, 10.556], ["Al", 17.953, 11.395, 10.555], ["Al", 6.456, 1.761, 10.645], ["Sc", 14.047, 1.806, 10.743], ["Al", 15.741, 14.833, 10.754], ["Al", 8.128, 14.956, 10.856], ["Al", 4.168, 5.277, 10.863], ["Sc", 11.837, 5.255, 10.937], ["Al", 17.427, 8.6, 10.985], ["Al", 13.592, 18.325, 11.062], ["Sc", 9.802, 8.644, 11.074], ["Al", 21.188, 18.345, 11.121], ["Al", 15.264, 12.109, 11.136], ["Sc", 7.558, 12.131, 11.258], ["Al", 3.657, 2.416, 11.335], ["Al", 11.315, 2.423, 11.375], ["Al", 16.801, 5.82, 11.467], ["Sc", 20.664, 15.526, 11.493], ["Al", 13.1, 15.547, 11.495], ["Al", 9.158, 5.87, 11.495], ["Al", 14.672, 9.337, 11.694], ["Al", 7.045, 9.319, 11.719], ["Al", 10.83, 18.991, 11.776], ["Sc", 18.446, 18.99, 11.812], ["Al", 20.12, 12.741, 11.918], ["Al", 12.558, 12.725, 11.934], ["Al", 16.274, 3.077, 11.939], ["Sc", 8.612, 3.074, 11.998], ["Al", 17.925, 16.171, 12.175], ["Sc", 6.449, 6.529, 12.206], ["Al", 14.095, 6.523, 12.207], ["Al", 10.304, 16.222, 12.222], ["Al", 11.96, 9.982, 12.405], ["Sc", 4.295, 9.955, 12.416], ["Al", 0.462, 0.249, 12.455], ["Al", 8.087, 0.273, 12.462], ["Sc", 17.398, 13.38, 12.665], ["Al", 5.881, 3.717, 12.668], ["Al", 9.764, 13.392, 12.676], ["Al", 13.524, 3.733, 12.704], ["Al", 7.557, 16.846, 12.908], ["Sc", 15.214, 16.839, 12.913], ["Al", 3.729, 7.169, 12.92], ["Al", 11.369, 7.186, 12.922], ["Al", 16.842, 10.602, 13.085], ["Al", 9.207, 10.613, 13.122], ["Sc", 5.364, 0.901, 13.151], ["Al", 12.989, 0.896, 13.193], ["Al", 14.68, 14.035, 13.35], ["Al", 7.012, 14.047, 13.357], ["Sc", 3.161, 4.365, 13.38], ["Al", 10.788, 4.364, 13.402], ["Sc", 16.293, 7.819, 13.554], ["Al", 8.639, 7.822, 13.596], ["Al", 12.483, 17.481, 13.598], ["Al", 20.105, 17.464, 13.614], ["Al", 6.463, 11.257, 13.811], ["Sc", 14.13, 11.252, 13.822], ["Al", 2.637, 1.548, 13.838], ["Al", 10.264, 1.553, 13.868], ["Al", 15.741, 5.019, 14.042], ["Sc", 11.946, 14.681, 14.044], ["Al", 19.565, 14.686, 14.048], ["Al", 8.084, 5.015, 14.063], ["Al", 13.568, 8.47, 14.268], ["Al", 5.915, 8.466, 14.287], ["Sc", 9.747, 18.133, 14.3], ["Al", 17.381, 18.117, 14.319], ["Sc", 15.207, 2.2, 14.493], ["Al", 11.394, 11.899, 14.504], ["Al", 19.025, 11.89, 14.507], ["Al", 7.548, 2.202, 14.53], ["Sc", 13.008, 5.669, 14.73], ["Al", 5.362, 5.659, 14.746], ["Al", 16.845, 15.334, 14.751], ["Al", 9.201, 15.332, 14.758], ["Al", 18.47, 9.108, 14.973], ["Sc", 10.834, 9.117, 14.974], ["Al", 22.306, 18.768, 14.977], ["Al", 14.655, 18.769, 14.997], ["Al", 16.293, 12.541, 15.213], ["Al", 12.47, 2.849, 15.213], ["Al", 4.825, 2.849, 15.213], ["Sc", 8.648, 12.541, 15.213]], "upper_crystal": {"fills_the_heights_above_A": 15.328, "vectors_A": [[-15.2907, 0.0, 0.0], [7.6454, -19.3845, 0.0], [-2.1844, 3.4461, 0.2303]], "atoms_A": [["Sc", 3.187, 13.834, 16.594], ["Al", 1.002, 12.541, 15.213], ["Al", 0.456, 14.48, 17.285], ["Al", 1.549, 15.341, 14.752]]}}, "run_times": ["r²SCAN relaxation of the bulk, in our DFT code (4 atoms): 6 s on 16 vCPUs (AMD EPYC).", "search for the boundary's low forms, on the learned potentials NEP89, PET-MAD-XS and PET-MAD, 5 runs: 13,398 to 13,623 s each on 32 vCPUs (AMD EPYC, Intel Xeon).", "anneals by molecular dynamics, and relaxations with a learned potential, and not DFT, 3 runs (516 to 548 atoms): 873 to 937 s each on one shared H100.", "r²SCAN relaxation of a form of the boundary, in our DFT code, 21 runs (516 to 556 atoms): 18 to 28 s each on one H100.", "r²SCAN single points of the grains' perfect crystals, in our DFT code, 2 runs (4 atoms): 10 to 13 s each on one H100.", "r²SCAN single point of the bicrystal, in our DFT code, 2 runs (516 to 532 atoms): 75 to 85 s each on one H100.", "PBEsol relaxation of the bulk, in our DFT code (4 atoms): 6 s on 16 vCPUs (AMD EPYC).", "PBEsol single point of the bicrystal, in our DFT code (516 atoms): 31 s on one H100.", "PBEsol single points of the grains' perfect crystals, in our DFT code (4 atoms): 11 s on one H100.", "RPBE relaxation of the bulk, in our DFT code (4 atoms): 6 s on 16 vCPUs (AMD EPYC).", "RPBE single point of the bicrystal, in our DFT code (516 atoms): 42 s on one H100.", "RPBE single points of the grains' perfect crystals, in our DFT code (4 atoms): 14 s on one H100.", "r²SCAN transmission in our DFT code, 2 runs (784 to 792 atoms): 792 to 814 s each on one H100.", "PBEsol transmission in our DFT code (784 atoms): 722 s on one H100.", "LAK transmission in our DFT code (784 atoms): 3,078 s on one H100."]}